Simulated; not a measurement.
{"formula": "AgMgF3", "space_group": "R-3c", "property": "phonon spectrum", "method": {"name": "harmonic phonons by finite displacements in r²SCAN", "program": "Our DFT code for the forces and phonopy 4.13 for the interpolation, with our own scripts for the force constants and sums", "known_error": "In our tests of r²SCAN, 11 of 136 crystals with a measured structure had an imaginary mode, and in 7 crystals whose lowest mode was at 20i to 73i cm⁻¹, VASP's lay within 9 cm⁻¹ of it."}, "notes": ["The force constants are from frozen waves at 4 distinct wavevectors, on a superlattice that is at least 11 Å across.", "The LO–TO splitting is from Born charges and ε∞ found by perturbation theory in our DFT code with r²SCAN.", "The optical frequencies at Γ are without the shift of the longitudinal modes.", "The zone's boundary is listed only where a wave doubles the cell.", "The dispersion's lines are in the reciprocal axes of the conventional cell, and run from Γ up to the wave that doubles the primitive cell. A point with * is interpolated, which is least sure for the lowest branches, and can make a real mode imaginary. At ζ = 0 the longitudinal modes have their shift for that direction.", "A negative frequency is an imaginary one.", "Wavevectors q are in the reciprocal axes of the conventional cell.", "The remaining notes are on the crystal's structure and ground state.", "r²SCAN puts Cu's and Ag's filled d levels too high, so such a compound's gap is typically 1 to 2 eV too narrow, and can close."], "caution": "Some of these results are doubtful; see the notes after them.", "structure": {"cell": {"a": 5.527, "c": 13.507}, "sites": [["Ag", "6a", 0, 0, 0.25], ["Mg", "6b", 0, 0, 0], ["F", "18e", 0.4398, 0, 0.25]], "relaxed_in": "r²SCAN", "starting_structure": "a calculated one from the Materials Project"}, "values": {"has_imaginary_modes": true, "most_imaginary_frequency_cm-1": -28, "most_imaginary_at": "Γ", "highest_frequency_cm-1": 567, "optical_frequencies_at_gamma_cm-1": [-28, -28, 64, 82, 96, 96, 121, 121, 163, 171, 171, 242, 254, 258, 282, 282, 292, 292, 369, 369, 384, 390, 390, 485, 496, 496, 502], "highest_longitudinal_frequency_at_gamma_cm-1": 567, "frequencies_at_zone_boundary_cm-1": {"q = (0, 1/2, 1)": [45, 60, 67, 70, 75, 79, 117, 117, 120, 167, 179, 179, 200, 204, 217, 218, 236, 245, 258, 259, 315, 370, 398, 406, 445, 461, 477, 487, 488, 494], "q = (1/2, 0, 1/2)": [54, 54, 62, 62, 80, 80, 107, 107, 123, 123, 176, 176, 210, 210, 240, 240, 257, 257, 293, 293, 310, 310, 360, 360, 451, 451, 456, 456, 537, 537], "q = (0, 0, 3/2)": [68, 68, 70, 70, 70, 70, 119, 119, 119, 119, 198, 198, 223, 223, 238, 238, 238, 238, 309, 309, 309, 309, 343, 343, 456, 456, 456, 456, 533, 533]}, "dispersion_cm-1": {"(ζ, 0, 0)": {"ζ = 0": [-28, -28, 0, 0, 0, 64, 82, 96, 96, 121, 139, 163, 171, 173, 242, 254, 258, 282, 292, 292, 352, 369, 369, 384, 390, 400, 485, 496, 502, 567], "ζ = 3/4*": [58, 60, 61, 77, 78, 79, 109, 110, 125, 132, 161, 191, 198, 218, 224, 232, 257, 272, 276, 289, 304, 321, 360, 403, 414, 456, 456, 490, 516, 531], "ζ = 3/2": [45, 60, 67, 70, 75, 79, 117, 117, 120, 167, 179, 179, 200, 204, 217, 218, 236, 245, 258, 259, 315, 370, 398, 406, 445, 461, 477, 487, 488, 494]}, "(ζ, ζ, 0)": {"ζ = 0": [-28, -28, 0, 0, 0, 64, 82, 96, 96, 121, 139, 163, 171, 173, 242, 254, 258, 282, 292, 292, 352, 369, 369, 384, 390, 400, 485, 496, 502, 567], "ζ = 1/3*": [54, 59, 64, 71, 71, 78, 112, 124, 125, 164, 172, 175, 185, 203, 224, 234, 243, 260, 279, 286, 288, 334, 382, 418, 430, 435, 470, 489, 512, 514], "ζ = 1/2": [45, 60, 67, 70, 75, 79, 117, 117, 120, 167, 179, 179, 200, 204, 217, 218, 236, 245, 258, 259, 315, 370, 398, 406, 445, 461, 477, 487, 488, 494]}, "(0, 0, ζ)": {"ζ = 0": [-28, -28, 0, 0, 0, 64, 96, 96, 121, 121, 123, 163, 171, 171, 242, 258, 282, 282, 292, 292, 328, 369, 369, 384, 390, 390, 496, 496, 502, 558], "ζ = 3/4*": [42, 42, 62, 62, 63, 68, 98, 98, 126, 126, 147, 176, 190, 190, 225, 261, 279, 279, 289, 289, 333, 338, 338, 363, 420, 420, 485, 485, 514, 551], "ζ = 3/2": [68, 68, 70, 70, 70, 70, 119, 119, 119, 119, 198, 198, 223, 223, 238, 238, 238, 238, 309, 309, 309, 309, 343, 343, 456, 456, 456, 456, 533, 533]}}, "density_of_states": {"bin_width_cm-1": 40, "percent_of_modes": [1, 19, 7, 8, 8, 10, 10, 7, 3, 5, 5, 6, 7, 3, 0], "percent_imaginary": 0.1}, "mean_frequency_cm-1": null, "zero_point_energy_meV_per_atom": null, "vibrational_entropy_J_per_K_mol_atoms": null, "isochoric_heat_capacity_J_per_K_mol_atoms": null}, "ground_state": {"method": "r²SCAN", "program": "our DFT code", "energy_above_hull_meV_per_atom": 0, "magnetic_order": "none"}, "notes_on_the_results": {"notes": ["There are imaginary modes at 1 of the 4 wavevectors that were calculated. The lowest calculated mode is 28i cm⁻¹ at Γ. It has 93% of its kinetic energy on F. F moves furthest. So the crystal would distort at 0 K, unless zero-point motion prevents it. Heat can make such a structure stable, which harmonic phonons can't show.", "The sums over the modes don't count as values, since they need every mode to be real. With every imaginary mode taken as a real one of the same size, the sums over the zone give a mean frequency of 247 cm⁻¹, a zero-point energy of 46.0 meV per atom, and at 298 K an entropy of 28.0 and a heat capacity of 21.6 J/(K·mol of atoms).", "The remaining notes are on the crystal's structure and ground state.", "Learned potentials relaxed some other structures of this formula and put them higher, and DFT didn't calculate them, so one may still be lower."]}, "run_times": {"this_property": ["Our DFT code, r²SCAN single point, 30 runs: from 9 s (10 atoms, 128 k-points) to 41 s (20 atoms, 64 k-points) on 4 vCPUs (AMD EPYC), summing to 14 min.", "Our DFT code, r²SCAN DFPT permittivity and Born charges with their ground state (10 atoms, 4×4×4 k-mesh, further k-points of its own for the field's response): 37 s on 4 vCPUs (AMD EPYC).", "phonopy, phonon spectrum and thermal properties from given force constants (10 atoms): 2 s on 4 vCPUs (Intel Xeon).", "phonopy, phonon density of states from given force constants (10 atoms): 2 s on 4 vCPUs (Intel Xeon).", "phonopy, phonon dispersion from given force constants (10 atoms): 1 s on 4 vCPUs (Intel Xeon).", "Together these used 59 vCPU-minutes."]}}